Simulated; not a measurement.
{"formula": "Ac2BiNiO6", "space_group": "C2/m", "property": "orbital make-up of the electronic states", "method": {"name": "r²SCAN+U (U = 2.4 eV on Ni), with Löwdin's projections of the states", "program": "our DFT code", "known_error": "In our tests on eleven compounds of Cr to Ni, VASP's U, which acts on other orbitals than our DFT code's, gave the d states 1 to 9 points more of the valence edge, in one made the lowest empty state another band's, and moved the d states' centre up by up to 0.4 eV and the anion's p down by up to 0.6 in the five where those were compared, while another choice of orbitals often changes a share by 10 to 60% of itself."}, "notes": ["Our DFT code projects the states on free atoms' orbitals, made orthogonal by Löwdin's method, and our own script averages over energy, so counts and shares are approximate.", "A shell's centre is the mean energy of the middle 80% of its filled states, over all its element's atoms, and its marks are the means around their 10% and 90% points. Its count includes its share of the bonds, so a formally empty shell has one too.", "What a shell has below the lowest energy that is counted, as in the 2s bands of N, O and F, is left out, so its count can be short.", "Energies are from the Fermi level, and states are counted down to −12 eV, or −17 for Bi 6s. A shell may have gaps between its marks, so its centre is a mean and needn't be a level. Weight in a distant band can pull a mark far out, and the centre too.", "The U lowers the filled states of the shell that it acts on and raises the empty ones, so these figures depend on its size.", "Densities of states are of both spins, and are converged to about 5%, except beside narrow peaks and in dips. Those at the Fermi level are averaged over about 0.1 eV, so beside a steep edge they take in its tail.", "The rest of the states lies in shells that aren't named, such as most elements' outer s, or in no orbital, as between the atoms. Most metals' empty p shells aren't projected on, so their neighbours' counts and shares take in part of that weight.", "The d shell of Ac is wide enough to take in part of the neighbours' states, so its weight in the filled states and at the Fermi level can be too high.", "The f shell of Ac is empty in the free atom, so its count is mixed in from other states, and its weight in the filled states and at the Fermi level depends much on the projection.", "These states are calculated without spin–orbit coupling, which would split Bi 6p.", "The remaining notes are on the crystal's structure and ground state.", "r²SCAN+U can choose the wrong magnetic order, or give one to a crystal that really has none."], "caution": "The crystal's structure or ground state is in some doubt; see the notes after the results.", "values": {"filled_shells": {"Bi 6s": {"electrons_per_atom": 1.4, "centre_eV": -8.74, "lower_mark_eV": -10.5, "upper_mark_eV": -0.2}, "Bi 6p": {"electrons_per_atom": 1.2, "centre_eV": -5.13, "lower_mark_eV": -6.2, "upper_mark_eV": -2.9}, "Ni 3d": {"electrons_per_atom": 8.2, "centre_eV": -3.36, "lower_mark_eV": -5.6, "upper_mark_eV": -1.7}, "Ac 6d": {"electrons_per_atom": 1.1, "centre_eV": -3.77, "lower_mark_eV": -5.9, "upper_mark_eV": -2.2}, "Ac 5f": {"electrons_per_atom": 0.4, "centre_eV": -3.52, "lower_mark_eV": -7.3, "upper_mark_eV": -2.0}, "O 2p": {"electrons_per_atom": 4.9, "centre_eV": -3.29, "lower_mark_eV": -5.5, "upper_mark_eV": -1.8}}, "states_at_the_fermi_level_per_eV_per_atom": 0.13, "mean_states_per_eV_per_atom_in_ranges_from_the_fermi_level": {"−1.5 to 0 eV": 0.15, "−0.3 to 0 eV": 0.27, "0 to 0.3 eV": 0.057, "0 to 1.5 eV": 0.067}, "shares_at_the_fermi_level_percent": {"O 2p": 60, "Bi 6s": 24, "Ni 3d": 7, "Ac 5f": 1, "Ac 6d": 1, "the rest": 5}, "states_at_the_fermi_level_per_eV_per_atom_of_its_element": {"Bi 6s": 0.32, "Bi 6p": 0.002, "Ni 3d": 0.094, "Ac 6d": 0.008, "Ac 5f": 0.009, "O 2p": 0.13}}, "structure": {"cell": {"a": 10.151, "b": 5.83, "c": 5.947, "beta": 124.4}, "sites": [["Bi", "2a", 0, 0, 0], ["Ni", "2d", 0, 0.5, 0.5], ["Ac", "4i", 0.246, 0, 0.7311], ["O", "4i", 0.2585, 0, 0.163], ["O", "8j", 0.0561, 0.2576, 0.3169]], "relaxed_in": "r²SCAN+U (U = 2.4 eV on Ni)", "starting_structure": "a calculated one from the Alexandria database"}, "ground_state": {"method": "r²SCAN+U", "program": "our DFT code", "energy_above_hull_meV_per_atom": 93, "magnetic_order": "ferromagnetic"}, "notes_on_the_results": {"notes": ["Within 1.5 eV of the Fermi level the density of states, per eV and atom and averaged over about 0.1 eV, is highest (0.35) at the lower end of that range. Within 1.5 eV of the Fermi level it is lowest (0.001) at the upper end of that range.", "The remaining notes are on the crystal's structure and ground state.", "The electrons with a U may settle in several states, and this is the lowest that a search found in this cell.", "The crystal comes out as a metal with its U, which suits insulators: a U favours moments, and an order of charges or orbitals that would open a gap can be missed."]}, "run_times": {"this_property": ["Our DFT code, r²SCAN+U single point with density of states (10 atoms, 567 k-points, 3,584-point k-mesh for the density of states, spin-polarised): 3.5 min on 16 vCPUs (Intel Xeon)."]}}